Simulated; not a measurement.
{"formula": "Mg2Cd2TeSe3", "space_group": "C2", "property": "Bader charges", "method": {"name": "r²SCAN+rVV10, with Bader's analysis of the density", "program": "our DFT code", "known_error": "In our tests on over 100 crystals, our DFT code's and VASP's mean charges of an element differed by 0.01 e in the median, and by about 0.3 e at most, in perchlorates, where our DFT code's match a calculation with all the electrons."}, "notes": ["A Bader charge is not an oxidation state: in a salt it's usually smaller, and in an alloy it also counts how the atoms share the space.", "Our own script averages the atoms' charges, and gives any maximum of the density on a bond between two like atoms of a non-metal or metalloid to those atoms.", "The values leave out spin–orbit coupling.", "The remaining notes are on the crystal's structure and ground state.", "The gap in r²SCAN+rVV10 is typically 20 to 30% too narrow, by our tests.", "With spin–orbit coupling a gap in r²SCAN+rVV10 is usually too narrow, so it needn't be nearer the real one than the gap without."], "values": {"mean_charges_e": {"Mg": 1.64, "Cd": 0.76, "Te": -1.08, "Se": -1.24}, "mean_basin_volumes_Å3": {"Mg": 7.0, "Cd": 22.6, "Te": 48.8, "Se": 40.6}}, "structure": {"cell": {"a": 13.67, "b": 6.129, "c": 6.128, "beta": 116.44}, "sites": [["Mg", "4c", 0.1318, 0, 0.3969], ["Cd", "4c", 0.1282, 0.4754, 0.8689], ["Te", "2a", 0, 0.7491, 0], ["Se", "2b", 0, 0.2246, 0.5], ["Se", "4c", 0.25, 0.2362, 0.2597]], "relaxed_in": "r²SCAN+rVV10", "starting_structure": "a calculated one from the Open Quantum Materials Database"}, "ground_state": {"method": "r²SCAN+rVV10", "program": "our DFT code", "energy_above_hull_meV_per_atom": 49, "magnetic_order": "none"}, "run_times": {"this_property": ["Our DFT code, r²SCAN+rVV10 single point with Bader charges (8 atoms, 200 k-points): 42 s on 4 vCPUs (AMD EPYC)."]}}